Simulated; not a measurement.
{"formula": "SnO2", "space_group": "P4_2/mnm", "property": "orbital make-up of the electronic states", "method": {"name": "r²SCAN, with Löwdin's projections of the states", "program": "our DFT code", "known_error": "In our tests on 61 crystals, our DFT code and VASP agreed within 0.05 eV on a centre and 1 point on a share nine times in ten, but another choice of orbitals often changes a share by 10 to 60% of itself, and typically moves a centre by 0.1 eV, or by 0.3 for an early metal's d and 0.7 for a metal's p."}, "notes": ["Our DFT code projects the states on free atoms' orbitals, made orthogonal by Löwdin's method, and our own script averages over energy, so counts and shares are approximate.", "A shell's centre is the mean energy of the middle 80% of its filled states, over all its element's atoms, and its marks are the means around their 10% and 90% points. Its count includes its share of the bonds, so a formally empty shell has one too.", "What a shell has below the lowest energy that is counted, as in the 2s bands of N, O and F, is left out, so its count can be short.", "Energies are from the valence-band top, and states are counted down to −12 eV, or −17 for Sn 5s. A shell may have gaps between its marks, so its centre is a mean and needn't be a level. Weight in a distant band can pull a mark far out, and the centre too.", "The shares of the highest filled and the lowest empty state are means over any states that are degenerate with them. Those within 0.3 eV can differ, since a flatter band nearby can outweigh that state.", "The rest of the states lies in shells that aren't named, such as most elements' outer s, or in no orbital, as between the atoms.", "These states are calculated without spin–orbit coupling, which would split Sn 5p.", "The remaining notes are on the crystal's structure and ground state.", "The gap of an oxide of Zn, Cd, In or tetravalent Sn in r²SCAN is often half the real one."], "structure": {"cell": {"a": 4.76, "c": 3.201}, "sites": [["Sn", "2a", 0, 0, 0], ["O", "4f", 0.3059, 0.3059, 0]], "relaxed_in": "r²SCAN", "starting_structure": "a measured one from the Crystallography Open Database"}, "values": {"filled_shells": {"Sn 5s": {"electrons_per_atom": 0.6, "centre_eV": -6.66, "lower_mark_eV": -8.2, "upper_mark_eV": -4.5}, "Sn 5p": {"electrons_per_atom": 0.9, "centre_eV": -3.89, "lower_mark_eV": -5.6, "upper_mark_eV": -2.2}, "O 2p": {"electrons_per_atom": 5.0, "centre_eV": -2.45, "lower_mark_eV": -5.8, "upper_mark_eV": -0.8}}, "shares_within_0.3_eV_of_the_valence_band_top_percent": {"O 2p": 99, "Sn 5p": 1, "the rest": 1}, "shares_within_0.3_eV_of_the_conduction_band_bottom_percent": {"Sn 5s": 63, "O 2p": 7, "Sn 5p": 1, "the rest": 29}, "shares_of_the_highest_filled_state_percent": {"O 2p": 100}, "shares_of_the_lowest_empty_state_percent": {"Sn 5s": 68, "O 2p": 2, "the rest": 30}}, "ground_state": {"method": "r²SCAN", "program": "our DFT code", "energy_above_hull_meV_per_atom": 0, "magnetic_order": "none"}, "run_times": {"this_property": ["Our DFT code, r²SCAN single point with density of states (6 atoms, 288 k-points, 2,448-point k-mesh for the density of states): 10 s on 4 vCPUs (AMD EPYC)."]}}